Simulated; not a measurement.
{"formula": "Cs2YbBr2F2", "space_group": "I4/mmm", "property": "effective masses", "method": {"name": "r²SCAN+rVV10 without spin–orbit coupling or phonons, as the bare bands' conductivity masses, averaged over each edge's carriers at 300 K", "program": "The DFT code and BoltzTraP2 26.3.1"}, "notes": ["A carrier's mass is the harmonic mean over directions.", "The distance to the next band is the least at one k-point, among the states within 0.1 eV of the edge.", "A density-of-states mass gives the effective density of states at 300 K, and can lie under the conductivity mass where a band isn't parabolic.", "Spin–orbit coupling on its heavy atoms can change the masses markedly.", "Spin–orbit coupling splits a degenerate valence top, and can make the holes' density-of-states mass lighter.", "Values are capped at 50 mₑ. A heavier mass is only rough, and the interpolation's noise can make it far too light.", "The remaining notes are on the crystal's structure and ground state.", "r²SCAN binds trivalent Yb too weakly, by about 0.6 eV for each Yb atom beyond its usual error, and divalent YbCl₂ by 0.4, in our tests against measurement.", "r²SCAN puts ytterbium's filled 4f states too high, so the real gap may be much wider than r²SCAN's.", "The ground state's two gaps alone don't show whether spin–orbit coupling has inverted the bands.", "With spin–orbit coupling a gap in r²SCAN+rVV10 is usually too narrow, unless the bands are inverted, so it needn't be nearer the real one than the gap without."], "caution": "Some of these results are doubtful; see the notes after them.", "structure": {"cell": {"a": 4.787, "c": 17.264}, "sites": [["Cs", "4e", 0, 0, 0.3763], ["Yb", "2a", 0, 0, 0], ["Br", "4e", 0, 0, 0.1672], ["F", "4c", 0, 0.5, 0]], "relaxed_in": "r²SCAN+rVV10", "starting_structure": "a calculated one from the Open Quantum Materials Database"}, "values": {"electron_mass_mₑ": 0.37, "electron_masses_by_direction_mₑ": {"in the ab plane": 0.41, "along c": 0.31}, "electron_density_of_states_mass_mₑ": 0.36, "effective_density_of_conduction_states_at_300_K_per_cm3": 5.5e+18, "conduction_bottom_at": "Γ", "distance_to_the_next_conduction_band_eV": 0.55, "hole_mass_mₑ": "over 50", "hole_masses_by_direction_mₑ": {"in the ab plane": 43, "along c": "over 50"}, "hole_density_of_states_mass_mₑ": 35, "effective_density_of_valence_states_at_300_K_per_cm3": 5.1e+21, "valence_top_at": "Γ", "distance_to_the_next_valence_band_eV": 0.0}, "ground_state": {"method": "r²SCAN+rVV10", "program": "dft", "energy_above_hull_meV_per_atom": 117, "magnetic_order": "none"}, "notes_on_the_results": {"notes": ["Holes, whose edge lies at Γ: 43.2 mₑ in the ab plane and 8000 along c, with a harmonic mean of 65. Their density-of-states mass, with all bands and valleys, is 34.7 mₑ. Two bands meet at the edge, to within 5 meV.", "The gap of these bands, 0.59 eV, is well under HSE06's, 2.91, so their edges may be other states than the real ones, or have other shapes.", "r²SCAN+rVV10 puts ytterbium's filled 4f states too high, so the holes here may be theirs where a real crystal's aren't."], "on_the_method": {"known_error": "We have no test on bands as narrow as its holes', whose masses depend strongly on the functional, and whose real carriers often hop as small polarons."}}, "run_times": {"this_property": ["r²SCAN+rVV10 single point with band energies, 5 runs (7 atoms, 147 k-points): from 9 s (bands at 1 k-point) to 23 s (bands at 56 k-points) on 4 vCPUs (Intel Xeon), summing to 81 s.", "r²SCAN+rVV10 single point with band energies, 2 runs (7 atoms, 147 k-points, bands at 320 k-points): 8 to 23 s each on 16 vCPUs (Intel Xeon).", "BoltzTraP2, band interpolation and Boltzmann transport (7 atoms, 9 bands, 163 irreducible k-points): 11 s on 4 vCPUs (Intel Xeon).", "Together these used 14 vCPU-minutes."]}}